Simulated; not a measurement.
{"formula": "Ti4Ta2C3P3", "space_group": "C2/c", "property": "orbital make-up of the electronic states", "method": {"name": "r²SCAN, with Löwdin's projections of the states", "program": "our DFT code", "known_error": "In our tests on 61 crystals, our DFT code and VASP agreed within 0.05 eV on a centre and 1 point on a share nine times in ten, but another choice of orbitals often changes a share by 10 to 60% of itself, and typically moves a centre by 0.1 eV, or by 0.3 for an early metal's d and 0.7 for a metal's p."}, "notes": ["Our DFT code projects the states on free atoms' orbitals, made orthogonal by Löwdin's method, and our own script averages over energy, so counts and shares are approximate.", "A shell's centre is the mean energy of the middle 80% of its filled states, over all its element's atoms, and its marks are the means around their 10% and 90% points. Its count includes its share of the bonds, so a formally empty shell has one too.", "Energies are from the Fermi level, and states are counted down to −17 eV. A shell may have gaps between its marks, so its centre is a mean and needn't be a level. Weight in a distant band can pull a mark far out, and the centre too.", "Densities of states are of both spins, and are converged to about 5%, except beside narrow peaks and in dips. Those at the Fermi level are averaged over about 0.1 eV, so beside a steep edge they take in its tail.", "The rest of the states lies in shells that aren't named, such as most elements' outer s, or in no orbital, as between the atoms. Most metals' empty p shells aren't projected on, so their neighbours' counts and shares take in part of that weight.", "These states are calculated without spin–orbit coupling, which would split Ta 5d."], "structure": {"cell": {"a": 9.667, "b": 5.582, "c": 11.882, "beta": 105.76}, "sites": [["Ti", "8f", 0.1172, 0.0803, 0.1014], ["Ti", "8f", 0.2148, 0.0851, 0.3986], ["Ta", "8f", 0.0509, 0.4153, 0.8983], ["C", "4c", 0.25, 0.25, 0], ["C", "8f", 0.0837, 0.2489, 0.5], ["P", "4e", 0, 0.9248, 0.25], ["P", "8f", 0.1708, 0.4127, 0.2503]], "relaxed_in": "r²SCAN", "starting_structure": "a calculated one from the Open Quantum Materials Database"}, "values": {"filled_shells": {"Ti 3d": {"electrons_per_atom": 2.9, "centre_eV": -2.78, "lower_mark_eV": null, "upper_mark_eV": -0.4}, "Ta 5d": {"electrons_per_atom": 3.9, "centre_eV": null, "lower_mark_eV": null, "upper_mark_eV": -0.6}, "C 2p": {"electrons_per_atom": 3.4, "centre_eV": -3.79, "lower_mark_eV": -5.6, "upper_mark_eV": -2.4}, "P 3p": {"electrons_per_atom": 3.8, "centre_eV": -3.62, "lower_mark_eV": -5.9, "upper_mark_eV": -1.2}}, "states_at_the_fermi_level_per_eV_per_atom": 0.29, "mean_states_per_eV_per_atom_in_ranges_from_the_fermi_level": {"−1.5 to 0 eV": 0.39, "−0.3 to 0 eV": 0.37, "0 to 0.3 eV": 0.22, "0 to 1.5 eV": 0.31}, "shares_at_the_fermi_level_percent": {"Ti 3d": 59, "Ta 5d": 22, "P 3p": 9, "C 2p": 5, "the rest": 4}, "states_at_the_fermi_level_per_eV_per_atom_of_its_element": {"Ti 3d": 0.52, "Ta 5d": 0.39, "C 2p": 0.059, "P 3p": 0.11}}, "ground_state": {"method": "r²SCAN", "program": "our DFT code", "energy_above_hull_meV_per_atom": 0, "magnetic_order": "none"}, "notes_on_the_results": {"notes": ["Part of Ta 5d lies far down, among the s bands, which pull its lower mark down to −9.5 eV, and can pull its centre too, which comes out at −3.77 eV, so neither is given as a value.", "Part of Ti 3d lies far down, among the s bands, which pull its lower mark down to −7.5 eV, so that isn't given as a value.", "Within 1.5 eV of the Fermi level the density of states, per eV and atom and averaged over about 0.1 eV, is highest (0.57) at −0.50 eV. It stays above half of that from −1.43 to +0.03 eV. Within 1.5 eV of the Fermi level it is lowest (0.18) at +0.30 eV."]}, "run_times": {"this_property": ["Our DFT code, r²SCAN single point with density of states (24 atoms, 8×8×8 k-mesh, 14×14×14 k-mesh for the density of states): 4.5 min on 16 vCPUs (AMD EPYC)."]}}